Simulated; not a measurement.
{"formula": "K2MnS2", "space_group": "Ibam", "property": "surface energy and band edges", "of": {"face": "(0 1 0)", "termination": "K, with S at 0.55 Å beneath it as cut"}, "method": {"name": "r²SCAN+rVV10 on a slab, with HSE06 for the band edges that are marked so", "program": "dft", "known_error": "Magnets with a gap are untested, and on ten faces of other crystals ionisation energies were on average 0.8 eV too low in r²SCAN and 0.4 eV off in HSE06, and up to 1.7 and 1.1 too low."}, "notes": ["The slab was started in the crystal's magnetic order, and no other was tried at the face.", "The band edges are the crystal's own, and leave out the face's states in the gap.", "The moments are sizes, for each element's outermost atoms, however deep those lie. Each is within a sphere whose radius is about 0.4 of its atom's shortest bond, so a change in that bond at the face changes the value by that alone.", "The cut breaks 9.6 K–S (3.14 Å) bonds per nm², for the two new faces together.", "The slab's atoms weren't shaken in DFT, so any distortion that orders the orbitals at the face may have been missed. In our tests with a U on six faces whose ions have a choice of orbitals, shaking lowered two surface energies, by 12 and 23%.", "The slab is bare and stoichiometric. A learned potential (PET-OMat) chose its cut and starting positions, from which r²SCAN+rVV10 relaxed it, with its middle held. A reconstruction may have been missed.", "The remaining notes are on the crystal's structure and ground state.", "Without a U, the gap in r²SCAN+rVV10 of a compound with moments on an open d shell can be several times too narrow.", "r²SCAN+rVV10 can choose the wrong magnetic order, or give one to a crystal that really has none."], "caution": "Some of these results are doubtful; see the notes after them.", "values": {"surface_energy_J_per_m2": 0.31, "ionisation_energy_eV": 3.31, "electron_affinity_eV": 0.48, "ionisation_energy_hse06_eV": 3.95, "electron_affinity_hse06_eV": 0.31, "gap_at_face_eV": 2.55, "empty_surface_states_below_conduction_bottom_eV": 0.28, "tensile_surface_stress_averaged_over_directions_N_per_m": 0.4, "outer_atoms_move_out_from_slab_middle_A": {"K": -0.01}, "moment_within_spheres_of_topmost_atoms_μB": {"Mn": 4.03}, "their_moment_within_spheres_in_the_crystal_μB": {"Mn": 4.03}}, "structure": {"cell": {"a": 6.86, "b": 12.575, "c": 6.055}, "sites": [["K", "8j", 0.1564, 0.3527, 0], ["Mn", "4a", 0, 0, 0.25], ["S", "8j", 0.195, 0.1035, 0]], "relaxed_in": "r²SCAN+rVV10", "starting_structure": "a measured one from the Crystallography Open Database", "slab": {"atoms": 30, "thickness_A": 18.9, "surface_cell": {"a": 6.05, "b": 6.86, "gamma": 90.0}}}, "ground_state": {"method": "r²SCAN+rVV10", "program": "dft", "energy_above_hull_meV_per_atom": 0, "magnetic_order": "antiferromagnetic"}, "notes_on_the_results": {"notes": ["The lowest of the face's empty states lies only 0.76 eV under the vacuum level, and so may reach well outside the face."]}, "run_times": {"this_property": ["The learned potential PET-OMat, first guess at the structure, which DFT may not use (10 atoms): 8 s on 4 vCPUs (AMD EPYC).", "The learned potential PET-OMat, screening and relaxations of candidate slabs, 3 runs (at most 96 atoms): from 34 s (1 face) to 4.1 min (13 faces) on 16 vCPUs, summing to 5.9 min.", "r²SCAN+rVV10 relaxation in a fixed cell, 6 runs (9 k-points, spin-polarised, cell with vacuum): from 15 s (20 atoms, 3 steps) to 66 s (50 atoms, 4 steps) on 16 vCPUs (AMD EPYC), summing to 3.6 min.", "r²SCAN+rVV10 single point, 7 runs (spin-polarised, cell with vacuum): from 13 s (20 atoms, 12 k-points) to 54 s (50 atoms, 8 k-points) on 16 vCPUs (AMD EPYC), summing to 3.4 min.", "r²SCAN+rVV10 single point, 5 runs (spin-polarised): from 22 s (10 atoms, 48 k-points) to 32 s (10 atoms, 56 k-points) on 4 vCPUs (AMD EPYC), summing to 2.0 min.", "r²SCAN+rVV10 single point with band energies, 3 runs (spin-polarised, cell with vacuum): from 50 s (30 atoms, 12 k-points, bands at 16 k-points) to 2.0 min (50 atoms, 8 k-points, bands at 15 k-points) on 16 vCPUs (AMD EPYC), summing to 4.0 min.", "r²SCAN+rVV10 single point with band energies (10 atoms, 32 k-points, bands at 1 k-point, spin-polarised): 16 s on 4 vCPUs (AMD EPYC).", "HSE06 single point with band energies (10 atoms, 32 k-points, bands at 2 k-points, spin-polarised): 32 s on 16 vCPUs (AMD EPYC).", "HSE06 single point, 3 runs (spin-polarised, cell with vacuum): from 44 s (20 atoms, 4 k-points) to 85 s (30 atoms, 2 k-points) on 16 vCPUs (AMD EPYC), summing to 3.0 min.", "Together these used 5.6 vCPU-hours.", "These runs were for 3 cuts of its faces together."]}}